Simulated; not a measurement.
{"formula": "Zn4SeS3", "space_group": "P-43m", "property": "point defect", "of": {"defect": "F on Se's site"}, "method": {"name": "DD-RSH-CAM supercell at one k-point, with the atoms relaxed from where r²SCAN left them after a search in PBEsol, and corrected for its size, with r²SCAN's changes of energy in a larger supercell of 96 atoms", "program": "VASP 6.6.1, with our DFT code for the band gap and the permittivities, and pydefect 0.10.1 for the correction", "known_error": "Seventeen donors' levels were 0.19 eV from measured ones on average, but the six deeper than 0.1 eV were 0.4 off and the worst 1.7; those tests had no larger supercell and no relaxation in the hybrid."}, "notes": ["Charges from +1 to −1 were calculated, in a supercell of 48 atoms whose images lie 9.5 Å apart. There, at one mean-value k-point, away from Γ, VASP relaxed nine defect structures with PBEsol, and then, with r²SCAN, the best at each charge that the defect held. A relaxation stops, often at its first step in the second functional, once it is predicted to gain under 4 meV more in the first or 8 meV in the second, and that gain is counted. One that runs out of steps may have up to 50 meV left. The size correction (after Kumagai and Oba) uses a static permittivity of 8.8.", "Only the nearest neighbours are listed, so longer bonds may be left out.", "The remaining notes are on the crystal's structure and ground state.", "The gap in r²SCAN is typically 20 to 30% too narrow, by our tests."], "structure": {"cell": {"a": 5.459}, "sites": [["Zn", "4e", 0.2563, 0.2563, 0.2563], ["Se", "1a", 0, 0, 0], ["S", "3c", 0, 0.5, 0.5]], "relaxed_in": "r²SCAN", "starting_structure": "an ordered model of a disordered alloy, made by putting other elements into a structure from the Materials Project or the Crystallography Open Database and relaxing it with the learned potential PET-OMat"}, "values": {"host_band_gap_eV": 3.75, "stable_charges": [1, -1], "transition_levels": [{"charges": "+1/-1", "above_valence_band_eV": 2.87, "below_conduction_band_eV": 0.89}]}, "ground_state": {"method": "r²SCAN", "program": "our DFT code", "energy_above_hull_meV_per_atom": 8, "magnetic_order": "none"}, "notes_on_the_results": {"notes": ["VASP then relaxed the perfect cell and four of the defect's structures in DD-RSH-CAM, on the same lattice. The perfect cell's atoms moved by up to 0.01 Å, which gained 0.01 eV, and the defect's structures were given the same moves beforehand. The valence-band top is the perfect cell's highest level, moved by r²SCAN's step from its k-point to the true top. The gap of 3.75 eV is DD-RSH-CAM's by our DFT code on r²SCAN's structure, plus the 0.06 eV by which relaxing widened it at the cell's k-point. DD-RSH-CAM's share of exact exchange falls from 100% at short range to 18% at long range, which is the inverse of the crystal's electronic permittivity, and is half way between at 0.4 Å.", "With r²SCAN, VASP also relaxed the states that are stable or nearly so in a larger supercell, of 96 atoms whose images lie 13.4 Å apart, and corrected them likewise. That changed their energies by 0.00 eV at +1, −0.06 eV at 0 and −0.07 eV at −1. DD-RSH-CAM wasn't run in that cell, and its energies at those charges are given the same changes.", "As the Fermi level rises through the gap, the defect's charge goes from +1 to −1. (+1/−1) lies 2.87 eV above the valence-band top and 0.89 eV below the conduction-band bottom. It takes more than one electron at once (negative U), and there the charge 0 lies 0.23 eV higher.", "Counting from the valence-band top, the study from r²SCAN's energies, in HSE06's gap of 3.0 eV, has (+1/−1) at 2.34 eV. That puts (+1/−1) 0.69 eV below HSE06's conduction-band bottom.", "At a charge of +1, it has 2 Zn at 2.04 Å, where Se had 4 Zn at 2.42 Å, and lies 0.4 Å off the site. At a charge of −1, it has 2 Zn at 1.94 Å, where Se had 4 Zn at 2.42 Å, and lies 1.1 Å off the site, and one Zn atom has moved 0.9 Å towards the defect's site.", "The defect's own relaxation in DD-RSH-CAM gained 0.03 eV at +1, 0.02 eV at 0 and 0.07 eV at −1.", "The following capture's numbers are only for information, and aren't settled, since one of its two states isn't counted as stable. At a charge of −1 the defect can capture a hole from the valence-band top, which frees 2.64 eV. The atoms then move, by 4.9 amu^½ Å in mass-weighted distance, and give 0.86 eV to phonons, so the emission peaks at 1.78 eV. Of that relaxation, 0.12 eV is the correction for the cell's size, mostly for the ions' polarisation beyond it. The motion and its forces are only those within the cell. By the forces that set off that motion, the phonons' mean energy is 27 meV, and so the Huang–Rhys factor is 32. That makes the band 0.36 eV wide at half its height in the cold, and 0.52 eV at 300 K. The two states' parabolas cross 0.91 eV up, which is the classical barrier to capture without light. Any error in DD-RSH-CAM's gap passes into these energies. This capture is at the level (0/−1), 2.64 eV above the valence-band top and 1.11 eV below the conduction-band bottom. That isn't among the levels above, since the state at a charge of 0 misses being stable by 0.23 eV where it comes nearest. In that state, with one unpaired electron and 52% of the atoms' spin on two Zn, it has 3 Zn at 2.02 to 2.51 Å, where Se had 4 Zn at 2.42 Å, and lies 0.7 Å off the site."]}, "run_times": {"this_property": ["Our DFT code, r²SCAN DFPT permittivity and Born charges with their ground state (8 atoms, 5×5×5 k-mesh, 5×5×5 k-mesh for the density and further k-points of its own for the field's response): 14 s on 4 vCPUs (AMD EPYC).", "Our DFT code, RPA@r²SCAN dielectric matrix at one q-point with its ground state (8 atoms, 4 k-points, 679 empty bands, 150 eV screening cutoff): 8 s on 16 vCPUs (AMD EPYC).", "Our DFT code, DD-RSH-CAM single point (8 atoms, 54 k-points): 15 s on 16 vCPUs (AMD EPYC).", "Our DFT code, DD-RSH-CAM's screened stand-in single point with band energies (8 atoms, 54 k-points, bands at 1 k-point): 21 s on 16 vCPUs (AMD EPYC).", "Our DFT code, r²SCAN single point (8 atoms, 54 k-points): 4 s on 4 vCPUs (AMD EPYC).", "Our DFT code, HSE06 single point with band energies (8 atoms, 54 k-points, bands at 1 k-point): 17 s on 16 vCPUs (AMD EPYC).", "Our DFT code, r²SCAN single point with band energies (8 atoms, 108 k-points, bands at 4 k-points): 7 s on 4 vCPUs (AMD EPYC).", "Our DFT code, r²SCAN DFPT Γ-point phonons, permittivity and Born charges with their ground state (8 atoms, 5×5×5 k-mesh, 5×5×5 k-mesh for the density and further k-points of its own for the field's response): 19 s on 16 vCPUs (AMD EPYC).", "pydefect, finite-size charge corrections, 21 runs: 2 to 3 s each on 4 vCPUs, summing to 52 s.", "Its runs, timed or not, include those on the perfect crystal, and the semilocal search for the defect's structures."]}}